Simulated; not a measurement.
{"formula": "La2AgAu2", "space_group": "P4/mbm", "property": "relaxed structure and formation energy", "method": {"name": "r²SCAN", "program": "our DFT code", "known_error": "On alloys and other crystals with few anions or none in our tests, it missed measured formation enthalpies by 0.05 eV per atom and volumes by 1.5% on average. Its competing phases and elements may have used any of our builds. Put on one zero, their energies agreed within 0.13 meV per atom in nine of ten, but about one magnetic run in fifty ended in another state."}, "notes": ["A learned potential took the relaxation's first steps, and DFT finished it. No distortion of lower symmetry was looked for, except any that an order of spins or orbitals brings, so the crystal may be unstable against one.", "The values with spin–orbit coupling rest on a further run, with no atom moved. All the others leave it out. In our tests on six compounds, our DFT code and VASP differed by 0.01 eV per atom on average in the coupling's effect on the formation energy.", "The hull is built from a list of measured and predicted phases of these elements, in the same method. Most of those were relaxed by a learned potential and then loosely by DFT, which in a few left the potential's cell as it was.", "In our tests the cohesive energies of 22 transition metals missed by 0.4 eV per atom on average, and a compound carries its elements' errors in proportion.", "The states at the Fermi level are averaged over about 0.1 eV.", "The formation energy is relative to double hcp La, fcc Ag and fcc Au.", "Our list of phases has no other structure of this formula, so none was compared."], "values": {"formation_energy_eV_per_atom": -0.717, "energy_above_hull_meV_per_atom": 25, "cohesive_energy_eV_per_atom": 4.23, "band_gap_eV": 0.0, "states_at_fermi_level_per_eV_per_atom": 0.84, "unenhanced_sommerfeld_coefficient_mJ_per_K2_per_mol_of_atoms": 1.97, "density_g_per_cm3": 9.92, "volume_Å3_per_atom": 26.1, "magnetic_order": "none", "formation_energy_with_spin_orbit_eV_per_atom": -0.736, "band_gap_with_spin_orbit_eV": 0.0, "states_at_fermi_level_with_spin_orbit_per_eV_per_atom": 0.78, "dimensions_of_bonding": 3, "is_polar": false, "nearest_neighbours_Å": {"Au–Au": 2.93, "La–Au": 3.03, "Ag–Au": 3.17}, "neighbours": {"La": "6 Au (2 at 3.03 and 4 at 3.17 Å), 4 Ag at 3.60 Å and 3 La (1 at 3.93 and 2 at 4.02 Å)", "Ag": "4 Au at 3.17 Å and 8 La at 3.60 Å", "Au": "1 Au at 2.93 Å, 6 La (2 at 3.03 and 4 at 3.17 Å) and 2 Ag at 3.17 Å"}, "lowest_mixture_of_other_formulas": [{"formula": "La3Ag4Au2", "space_group": "P-62m", "share_of_atoms": 0.45, "formation_energy_eV_per_atom": -0.545, "structure_is_from": "our own calculations"}, {"formula": "La3Au4", "space_group": "R-3", "share_of_atoms": 0.35, "formation_energy_eV_per_atom": -0.904, "structure_is_by_analogy": true}, {"formula": "LaAu", "space_group": "Cmcm", "share_of_atoms": 0.2, "formation_energy_eV_per_atom": -0.9, "structure_is_from": "the Materials Project"}], "energy_above_that_mixture_meV_per_atom": 25}, "structure": {"cell": {"a": 8.058, "c": 4.02}, "sites": [["La", "4g", 0.1723, 0.6723, 0], ["Ag", "2b", 0, 0, 0.5], ["Au", "4h", 0.3715, 0.8715, 0.5]], "relaxed_in": "r²SCAN", "before_relaxation": {"source": "a calculated one from the Open Quantum Materials Database", "space_group": "P4/mbm", "cell": {"a": 8.089, "c": 4.027}, "sites": [["La", "4g", 0.1722, 0.6722, 0], ["Ag", "2b", 0, 0, 0.5], ["Au", "4h", 0.3711, 0.8711, 0.5]]}}, "notes_on_the_results": {"notes": ["The relaxed crystal is itself among the listed phases, one from OQMD.", "No lower state came from starting with parallel or opposed spins."]}, "run_times": {"relaxation_and_ground_state": ["The learned potential PET-MAD, first guess at the structure, which DFT may not use (10 atoms): 23 s on 4 vCPUs (Intel Xeon).", "Our DFT code, r²SCAN single point, 10 runs: from 10 s (10 atoms, 108 k-points, light settings) to 39 s (20 atoms, 54 k-points, spin-polarised, light settings) on 4 vCPUs, summing to 4.0 min.", "Our DFT code, r²SCAN single point (20 atoms, 54 k-points, spin-polarised, light settings): 19 s on 16 vCPUs (AMD EPYC).", "Our DFT code, r²SCAN relaxation (10 atoms, 160 k-points, 4 steps): 8 s on 16 vCPUs (AMD EPYC).", "Our DFT code, r²SCAN single point with band energies (10 atoms, 180 k-points, bands at 108 k-points): 14 s on 16 vCPUs (AMD EPYC).", "Our DFT code, r²SCAN single point with density of states (10 atoms, 108 k-points, 864-point k-mesh for the density of states): 11 s on 16 vCPUs (AMD EPYC).", "Our DFT code, r²SCAN+SOC single point with density of states (10 atoms, 108 k-points, 864-point k-mesh for the density of states): 38 s on 16 vCPUs (AMD EPYC).", "Together these used 41 vCPU-minutes."]}}